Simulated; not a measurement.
{"formula": "Cs3Sn4Cl12", "space_group": "Im-3m", "property": "Bader charges", "method": {"name": "r²SCAN+rVV10, with Bader's analysis of the density", "program": "our DFT code", "known_error": "In our tests on over 100 crystals, our DFT code's and VASP's mean charges of an element differed by 0.01 e in the median, and by about 0.3 e at most, in perchlorates, where our DFT code's match a calculation with all the electrons."}, "notes": ["A Bader charge is not an oxidation state: in a salt it's usually smaller, and in an alloy it also counts how the atoms share the space.", "Our own script averages the atoms' charges, and gives any maximum of the density on a bond between two like atoms of a non-metal or metalloid to those atoms.", "Electrons between the atoms, as in an electride, count as an atom's unless the density has a maximum there.", "The values leave out spin–orbit coupling."], "caution": "The crystal's structure or ground state is in some doubt; see the notes after the results.", "values": {"mean_charges_e": {"Cs": 0.89, "Sn": 1.44, "Cl": -0.7}, "mean_basin_volumes_Å3": {"Cs": 39.6, "Sn": 19.5, "Cl": 33.2}}, "structure": {"cell": {"a": 10.848}, "sites": [["Cs", "6b", 0, 0.5, 0.5], ["Sn", "8c", 0.25, 0.25, 0.25], ["Cl", "24h", 0, 0.2558, 0.2558]], "relaxed_in": "r²SCAN+rVV10", "starting_structure": "a calculated one from the Alexandria database"}, "ground_state": {"method": "r²SCAN+rVV10", "program": "our DFT code", "energy_above_hull_meV_per_atom": 62, "magnetic_order": "none"}, "notes_on_the_results": {"notes": ["The basins leave out 7% of the cell, where the density is under 0.001 electrons per bohr³.", "The remaining notes are on the crystal's structure and ground state.", "In our runs, under 1% of the halogen-rich crystals that began from a measured structure were metals without moments. So the real crystal may distort, split its valences or take moments, and have a gap, though HSE06 seldom opened one in such a metal's own structure."]}, "run_times": {"this_property": ["Our DFT code, r²SCAN+rVV10 single point with Bader charges (19 atoms, 6×6×6 k-mesh): 16 s on 16 vCPUs (Intel Xeon)."]}}